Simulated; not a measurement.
{"formula": "LaY2Al3", "space_group": "P4/mmm", "property": "relaxed structure and formation energy", "method": {"name": "r²SCAN", "program": "dft", "known_error": "On alloys and other crystals with few anions or none in our tests, it missed measured formation enthalpies by 0.05 eV per atom and volumes by 1.5% on average. Its competing phases and elements may have used any of our builds. Put on one zero, their energies agreed within 0.13 meV per atom in nine of ten, but about one magnetic run in fifty ended in another state."}, "notes": ["A learned potential took the relaxation's first steps, and DFT finished it. No distortion of lower symmetry was looked for, except any that an order of spins or orbitals brings, so the crystal may be unstable against one.", "The hull is built from a list of measured and predicted phases of these elements, in the same method. Most of those were relaxed by a learned potential and then loosely by DFT, which in a few left the potential's cell as it was.", "In our tests the cohesive energies of 22 transition metals missed by 0.4 eV per atom on average, and a compound carries its elements' errors in proportion.", "The states at the Fermi level are averaged over about 0.1 eV.", "A label such as Al1 counts that element's sites, in the structure's order.", "The formation energy is relative to double hcp La, hcp Y (ferromagnetic in r²SCAN, unlike the real metal; the moments lower that metal by about 40 meV per Y atom) and fcc Al.", "Our list of phases has no other structure of this formula, so none was compared."], "structure": {"cell": {"a": 3.663, "c": 11.081}, "sites": [["La", "1a", 0, 0, 0], ["Y", "2g", 0, 0, 0.3406], ["Al", "1d", 0.5, 0.5, 0.5], ["Al", "2h", 0.5, 0.5, 0.1858]], "relaxed_in": "r²SCAN", "before_relaxation": {"source": "a calculated one from the Alexandria database", "space_group": "P4/mmm", "cell": {"a": 3.655, "c": 11.118}, "sites": [["La", "1a", 0, 0, 0], ["Y", "2g", 0, 0, 0.3401], ["Al", "1d", 0.5, 0.5, 0.5], ["Al", "2h", 0.5, 0.5, 0.1838]]}}, "values": {"formation_energy_eV_per_atom": -0.422, "energy_above_hull_meV_per_atom": 53, "cohesive_energy_eV_per_atom": 4.25, "band_gap_eV": 0.0, "states_at_fermi_level_per_eV_per_atom": 0.39, "unenhanced_sommerfeld_coefficient_mJ_per_K2_per_mol_of_atoms": 0.92, "density_g_per_cm3": 4.44, "volume_Å3_per_atom": 24.78, "magnetic_order": "none", "dimensions_of_bonding": 3, "is_polar": false, "nearest_neighbours_Å": {"Y–Al": 3.11, "La–Al": 3.31}, "neighbours": {"La": "8 Al at 3.31 Å, 4 La at 3.66 Å and 2 Y at 3.77 Å", "Y": "8 Al (4 at 3.11 and 4 at 3.13 Å), 5 Y (1 at 3.53 and 4 at 3.66 Å) and 1 La at 3.77 Å", "Al1": "8 Y at 3.13 Å", "Al2": "4 Y at 3.11 Å and 4 La at 3.31 Å"}, "shortest_distances_of_other_pairs_Å": {"Al–Al": 3.48}, "lowest_mixture_of_other_formulas": [{"formula": "YAl", "space_group": "Pbcm", "share_of_atoms": 0.667, "formation_energy_eV_per_atom": -0.479, "structure_is_by_analogy": true}, {"formula": "LaAl", "space_group": "Cmcm", "share_of_atoms": 0.333, "formation_energy_eV_per_atom": -0.466, "structure_is_from": "the Materials Project"}], "energy_above_that_mixture_meV_per_atom": 53}, "notes_on_the_results": {"notes": ["The relaxed crystal is itself among the listed phases, one from Alexandria.", "No lower state came from starting with parallel or opposed spins."]}, "run_times": {"relaxation_and_ground_state": ["The learned potential PET-MAD, first guess at the structure, which DFT may not use (6 atoms): 11 s on 4 vCPUs (AMD EPYC).", "r²SCAN single point, 11 runs: from 6 s (6 atoms, 200 k-points, light settings) to 25 s (12 atoms, 128 k-points, spin-polarised, light settings) on 4 vCPUs (AMD EPYC), summing to 2.1 min.", "r²SCAN relaxation (6 atoms, 256 k-points, 6 steps): 15 s on 4 vCPUs (AMD EPYC).", "r²SCAN single point with band energies (6 atoms, 288 k-points, bands at 149 k-points): 12 s on 4 vCPUs (AMD EPYC).", "Together these used 11 vCPU-minutes."]}}